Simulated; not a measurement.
{"formula": "LaOs4Sb12", "space_group": "Im-3", "property": "relaxed structure and ground state", "method": {"name": "MS2", "program": "VASP 6.6.1", "in_general": "The crystal is relaxed with density functional theory in VASP, a plane-wave PAW code, using MS2, a meta-GGA functional, with spin. DFT starts from a learned potential's guess (PET-MAD or PET-OMat) where that lies near the starting structure, and from the starting structure too where the guess goes far. A few collinear magnetic orders are tried wherever a moment survives, and the relaxation keeps the starting symmetry unless such an order lowers it. All this is at 0 K, for perfectly ordered crystals, without zero-point energy, spin–orbit coupling, a Hubbard U or long-range dispersion forces. VASP gives the energies, forces and stresses, and our own optimiser moves the atoms and the cell, with the stress corrected for the finite cutoff. In our tests, runs on one structure settled in states up to 0.17 eV per atom apart, and volumes were up to 8% too small."}, "caution": "Some of these results are doubtful; see the notes after them.", "structure": {"cell": {"a": 9.306}, "sites": [["La", "2a", 0, 0, 0], ["Os", "8c", 0.25, 0.25, 0.25], ["Sb", "24g", 0, 0.1582, 0.341]], "relaxed_in": "MS2", "starting_structure": "a calculated one from the Materials Project", "before_relaxation": {"space_group": "Im-3", "cell": {"a": 9.366}, "sites": [["La", "2a", 0, 0, 0], ["Os", "8c", 0.25, 0.25, 0.25], ["Sb", "24g", 0, 0.1574, 0.3404]]}}, "values": {"volume_Å3_per_atom": 23.71, "density_g_per_cm3": 9.73, "formation_energy_eV_per_atom": -0.24, "band_gap_eV": 0.0, "magnetic_order": "none"}, "notes_on_the_results": {"notes": ["Relaxed LaOs₄Sb₁₂: space group Im-3, 17 atoms in the primitive cell, 23.71 Å³ per atom, 9.73 g/cm³", "Neighbours: La has 12 Sb at 3.50 Å [distorted icosahedron]. Os has 6 Sb at 2.62 Å [octahedron, angles 84 to 96°]. Sb has 2 Os at 2.62 Å (125° apart), 2 Sb at 2.94 and 2.96 Å and 1 La at 3.50 Å.", "Formation energy: −0.240 eV per atom, from double hcp La (space group P6_3/mmc), hcp Os (space group P6_3/mmc) and rhombohedral Sb (space group R-3m).", "Magnetism: no moments survive from a start with parallel spins.", "Band gap (MS2): none, so it is a metal. Its Fermi level lies about 0.6 eV below a gap of about 0.6 eV, with 1 hole between them for every 17 atoms. The density of states at the Fermi level, averaged over about 0.1 eV, is 0.53 per eV per atom.", "With the PAW file Sb_sv_GW, MS2's forces can be rough on this run's grid, so the atoms' positions and the cell may be slightly off."], "on_the_method": {"caveats": ["With the PAW file Sb_sv_GW, MS2's forces can be rough on this run's grid, so the atoms' positions and the cell may be slightly off."]}}, "run_times": {"this_calculation": ["VASP, MS2 single point (17 atoms, 3×3×3 k-mesh, spin-polarised, light settings): 25 min on 4 vCPUs (Intel Xeon).", "VASP, MS2 single point (17 atoms, 5×5×5 k-mesh): 4.8 min on 16 vCPUs (AMD EPYC).", "The learned potential PET-OMat, finite-difference Hessian to precondition DFT's relaxation (17 atoms): 10 s on 4 vCPUs (AMD EPYC).", "VASP, MS2 relaxation (17 atoms, 4×4×4 k-mesh, 5 steps): 32 min on 16 vCPUs (AMD EPYC).", "VASP, MS2 single point with band energies (17 atoms, 5×5×5 k-mesh, bands at 23 k-points): 17 min on 16 vCPUs (AMD EPYC).", "Together these used 16 vCPU-hours."]}}